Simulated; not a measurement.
{"series": "Hyperfine couplings: added H atoms in amorphous In–Zn oxide (In:Zn = 1:1)", "what_changes": "the site", "about": "These values are gathered from the members' own records, and the series may have further members that aren't given here. A pair of members is compared in the methods that have both. The methods disagree on it if two put it in opposite orders, each by more than any stated margin, and it's otherwise too close to tell if one is within that margin. Signs are counted likewise. A percentage is null where the mean size is within the margin. Agreement between methods doesn't show that they're right.", "quantities": [{"quantity": "the standard deviation of the whole ESR pattern at charge 0 (with a neutral H atom or a hole on O), in mT", "methods_and_checks": ["Plane-wave PAW DFT in VASP 6.6.1, with the potentials In_d, Ga_d_GW, Zn, O and H, at 450 eV, in a periodic amorphous cell of about 72 metal atoms, made self-consistent at the one k-point (¼, ¼, ¼). Each run begins with a rough one in PBEsol, which in a charged cell gives a BRMIX warning, as it starts from neutral atoms. Every run is a single point at a structure that r²SCAN relaxed in our DFT code, in a cell that a learned potential had quenched. A defect's structure is a minimum from a search about one site. It needn't be the lowest there, nor its charge the stable one. The cell has one defect for about 100 O, and a uniform background cancels any charge. Its O are matched to the perfect film's by the least movement, which also names any vacant site, and a distance from the defect is from the nearest of that site and its H. r²SCAN and LAK are meta-GGAs, and HSE06 is a screened hybrid. A hyperfine coupling, as ESR or ENDOR sees it, is between the cell's one unpaired electron and a nucleus, with the atoms at rest, scalar relativity and no spin–orbit coupling. It has an isotropic (Fermi contact) part and a dipolar one, and its principal values include both. The core's polarisation is included for O, and left out for the metals. The nuclear g-factors are 5.586 for ¹H, −0.758 for ¹⁷O, 1.231 for ¹¹⁵In, 1.344 for ⁶⁹Ga and 0.350 for ⁶⁷Zn, from PySCF's table. An atom's spin is that within its own sphere, so the atoms' spins add up to less than one, and H's small sphere holds only about 37% of a neutral H atom's. The spread is the share of the atoms over which the spin lies, by the participation ratio of their spins' sizes. The pattern's standard deviation is that in field of all the ESR lines together, resolved splittings included, from the couplings of all the cell's In, Ga and H, taken as those isotopes, over all directions, at a g of 2 and in a much greater field. It isn't one line's width, and where one nucleus gives most of it, ESR may see separate lines. In, Ga and Zn count as bonded to O within 2.65, 2.35 and 2.5 Å, and to H within 2.45, 2.2 and 2.25, and H to O within 1.3. Such a form is almost never the stable one, and many sites have none. Of about 2,100, 99% lay over the mean of the two neighbouring charges in HSE06, and a neutral H atom by 1.7 to 3.2 eV. In eight small radicals in r²SCAN, each element's largest principal values were on average within 3% of those of PySCF with all electrons. In another, whose spin lies in a p orbital of O, r²SCAN's isotropic part there was 50% too large, and HSE06's 4%. At a Zn with spin in its d shell, the core's term that is left out can exceed the isotropic coupling. In six defects' cells in r²SCAN, four k-points moved the largest isotropic coupling by at most 3%, though in three the gap closed, so a larger cell, which wasn't tried, might not hold the electron so. LAK's and HSE06's values are at r²SCAN's structure, and would differ at their own. No second code has repeated a film. Against the largest principal values at ten nuclei, of interstitial Zn in ZnSe, H in CaF₂, muonium in MgO and the radicals ZnH, GaO and InO, HSE06's median miss was 5%, with eight within 30%, which passes our bars of 15% and three quarters. r²SCAN's was 5%, and LAK's 6%. But the only Ga and In among them, in GaO and InO, were 46 and 68% too small in HSE06, 30 and 44% in r²SCAN, and 10 and 12% in LAK. We found no measured coupling of a vacancy, or in a film."], "members": [{"member": "cell 1, site 76", "note": "Its form relaxes to another structure in HSE06, and ionises.", "LAK": 15.3, "HSE06": 16.9}, {"member": "cell 1, site 97", "note": "Its form relaxes to another structure in HSE06, and ionises."}, {"member": "cell 2, site 93", "note": "Its form relaxes to another structure in HSE06, and ionises."}, {"member": "cell 3, site 123", "note": "Its form relaxes to another structure in HSE06, and ionises.", "r²SCAN": 14.9, "LAK": 15.3}, {"member": "cell 3, site 90", "note": "Its form relaxes to another structure in HSE06, and ionises.", "r²SCAN": 25.8, "LAK": 23.9, "HSE06": 29.7}, {"member": "cell 4, site 109", "note": "Its form relaxes to another structure in HSE06, and ionises.", "r²SCAN": 22.5, "LAK": 21.7, "HSE06": 25.9}, {"member": "cell 5, site 105", "r²SCAN": 15.0, "LAK": 14.8, "HSE06": 16.8}, {"member": "cell 5, site 148", "note": "Its form relaxes to another structure in HSE06, and ionises.", "r²SCAN": 20.0, "LAK": 18.6, "HSE06": 26.4}, {"member": "cell 6, site 132", "r²SCAN": 15.8, "LAK": 15.5, "HSE06": 17.2}, {"member": "cell 7, site 151", "note": "Its form relaxes to another structure in HSE06, and ionises.", "r²SCAN": 13.7, "LAK": 13.8, "HSE06": 17.5}]}, {"quantity": "¹H's isotropic coupling at an H that isn't a hydroxyl's at charge 0 (with a neutral H atom or a hole on O), in MHz", "methods_and_checks": ["Plane-wave PAW DFT in VASP 6.6.1, with the potentials In_d, Ga_d_GW, Zn, O and H, at 450 eV, in a periodic amorphous cell of about 72 metal atoms, made self-consistent at the one k-point (¼, ¼, ¼). Each run begins with a rough one in PBEsol, which in a charged cell gives a BRMIX warning, as it starts from neutral atoms. Every run is a single point at a structure that r²SCAN relaxed in our DFT code, in a cell that a learned potential had quenched. A defect's structure is a minimum from a search about one site. It needn't be the lowest there, nor its charge the stable one. The cell has one defect for about 100 O, and a uniform background cancels any charge. Its O are matched to the perfect film's by the least movement, which also names any vacant site, and a distance from the defect is from the nearest of that site and its H. r²SCAN and LAK are meta-GGAs, and HSE06 is a screened hybrid. A hyperfine coupling, as ESR or ENDOR sees it, is between the cell's one unpaired electron and a nucleus, with the atoms at rest, scalar relativity and no spin–orbit coupling. It has an isotropic (Fermi contact) part and a dipolar one, and its principal values include both. The core's polarisation is included for O, and left out for the metals. The nuclear g-factors are 5.586 for ¹H, −0.758 for ¹⁷O, 1.231 for ¹¹⁵In, 1.344 for ⁶⁹Ga and 0.350 for ⁶⁷Zn, from PySCF's table. An atom's spin is that within its own sphere, so the atoms' spins add up to less than one, and H's small sphere holds only about 37% of a neutral H atom's. The spread is the share of the atoms over which the spin lies, by the participation ratio of their spins' sizes. The pattern's standard deviation is that in field of all the ESR lines together, resolved splittings included, from the couplings of all the cell's In, Ga and H, taken as those isotopes, over all directions, at a g of 2 and in a much greater field. It isn't one line's width, and where one nucleus gives most of it, ESR may see separate lines. In, Ga and Zn count as bonded to O within 2.65, 2.35 and 2.5 Å, and to H within 2.45, 2.2 and 2.25, and H to O within 1.3. Such a form is almost never the stable one, and many sites have none. Of about 2,100, 99% lay over the mean of the two neighbouring charges in HSE06, and a neutral H atom by 1.7 to 3.2 eV. In eight small radicals in r²SCAN, each element's largest principal values were on average within 3% of those of PySCF with all electrons. In another, whose spin lies in a p orbital of O, r²SCAN's isotropic part there was 50% too large, and HSE06's 4%. At a Zn with spin in its d shell, the core's term that is left out can exceed the isotropic coupling. In six defects' cells in r²SCAN, four k-points moved the largest isotropic coupling by at most 3%, though in three the gap closed, so a larger cell, which wasn't tried, might not hold the electron so. LAK's and HSE06's values are at r²SCAN's structure, and would differ at their own. No second code has repeated a film. Against the largest principal values at ten nuclei, of interstitial Zn in ZnSe, H in CaF₂, muonium in MgO and the radicals ZnH, GaO and InO, HSE06's median miss was 5%, with eight within 30%, which passes our bars of 15% and three quarters. r²SCAN's was 5%, and LAK's 6%. But the only Ga and In among them, in GaO and InO, were 46 and 68% too small in HSE06, 30 and 44% in r²SCAN, and 10 and 12% in LAK. We found no measured coupling of a vacancy, or in a film."], "members": [{"note": "Its form relaxes to another structure in HSE06, and ionises.", "r²SCAN": 796.0, "LAK": 795.0, "HSE06": 901.0}, {"note": "Its form relaxes to another structure in HSE06, and ionises."}, {"note": "Its form relaxes to another structure in HSE06, and ionises."}, {"note": "Its form relaxes to another structure in HSE06, and ionises.", "r²SCAN": 688.0, "LAK": 674.0, "HSE06": 799.0}, {"note": "Its form relaxes to another structure in HSE06, and ionises.", "r²SCAN": 745.0, "LAK": 728.0, "HSE06": 862.0}, {"note": "Its form relaxes to another structure in HSE06, and ionises.", "r²SCAN": 672.0, "LAK": 657.0, "HSE06": 774.0}, {"r²SCAN": 811.0, "LAK": 798.0, "HSE06": 920.0}, {"note": "Its form relaxes to another structure in HSE06, and ionises.", "r²SCAN": 616.0, "LAK": 587.0, "HSE06": 734.0}, {"r²SCAN": 723.0, "LAK": 708.0, "HSE06": 844.0}, {"note": "Its form relaxes to another structure in HSE06, and ionises.", "r²SCAN": 454.0, "LAK": 438.0}]}, {"quantity": "⁶⁷Zn's isotropic coupling at the metal with the most spin at charge 0 (with a neutral H atom or a hole on O), in MHz", "methods_and_checks": ["Plane-wave PAW DFT in VASP 6.6.1, with the potentials In_d, Ga_d_GW, Zn, O and H, at 450 eV, in a periodic amorphous cell of about 72 metal atoms, made self-consistent at the one k-point (¼, ¼, ¼). Each run begins with a rough one in PBEsol, which in a charged cell gives a BRMIX warning, as it starts from neutral atoms. Every run is a single point at a structure that r²SCAN relaxed in our DFT code, in a cell that a learned potential had quenched. A defect's structure is a minimum from a search about one site. It needn't be the lowest there, nor its charge the stable one. The cell has one defect for about 100 O, and a uniform background cancels any charge. Its O are matched to the perfect film's by the least movement, which also names any vacant site, and a distance from the defect is from the nearest of that site and its H. r²SCAN and LAK are meta-GGAs, and HSE06 is a screened hybrid. A hyperfine coupling, as ESR or ENDOR sees it, is between the cell's one unpaired electron and a nucleus, with the atoms at rest, scalar relativity and no spin–orbit coupling. It has an isotropic (Fermi contact) part and a dipolar one, and its principal values include both. The core's polarisation is included for O, and left out for the metals. The nuclear g-factors are 5.586 for ¹H, −0.758 for ¹⁷O, 1.231 for ¹¹⁵In, 1.344 for ⁶⁹Ga and 0.350 for ⁶⁷Zn, from PySCF's table. An atom's spin is that within its own sphere, so the atoms' spins add up to less than one, and H's small sphere holds only about 37% of a neutral H atom's. The spread is the share of the atoms over which the spin lies, by the participation ratio of their spins' sizes. The pattern's standard deviation is that in field of all the ESR lines together, resolved splittings included, from the couplings of all the cell's In, Ga and H, taken as those isotopes, over all directions, at a g of 2 and in a much greater field. It isn't one line's width, and where one nucleus gives most of it, ESR may see separate lines. In, Ga and Zn count as bonded to O within 2.65, 2.35 and 2.5 Å, and to H within 2.45, 2.2 and 2.25, and H to O within 1.3. Such a form is almost never the stable one, and many sites have none. Of about 2,100, 99% lay over the mean of the two neighbouring charges in HSE06, and a neutral H atom by 1.7 to 3.2 eV. In eight small radicals in r²SCAN, each element's largest principal values were on average within 3% of those of PySCF with all electrons. In another, whose spin lies in a p orbital of O, r²SCAN's isotropic part there was 50% too large, and HSE06's 4%. At a Zn with spin in its d shell, the core's term that is left out can exceed the isotropic coupling. In six defects' cells in r²SCAN, four k-points moved the largest isotropic coupling by at most 3%, though in three the gap closed, so a larger cell, which wasn't tried, might not hold the electron so. LAK's and HSE06's values are at r²SCAN's structure, and would differ at their own. No second code has repeated a film. Against the largest principal values at ten nuclei, of interstitial Zn in ZnSe, H in CaF₂, muonium in MgO and the radicals ZnH, GaO and InO, HSE06's median miss was 5%, with eight within 30%, which passes our bars of 15% and three quarters. r²SCAN's was 5%, and LAK's 6%. But the only Ga and In among them, in GaO and InO, were 46 and 68% too small in HSE06, 30 and 44% in r²SCAN, and 10 and 12% in LAK. We found no measured coupling of a vacancy, or in a film."], "members": [{"member": "cell 1, site 76, Zn 46 (4 O and 1 H)", "note": "Its form relaxes to another structure in HSE06, and ionises.", "r²SCAN": -36.0}, {"member": "cell 1, site 97, Zn 37 (4 O and 1 H)", "note": "Its form relaxes to another structure in HSE06, and ionises."}, {"member": "cell 2, site 93, Zn 37 (4 O and 1 H)", "note": "Its form relaxes to another structure in HSE06, and ionises."}, {"member": "cell 3, site 123, Zn 51 (4 O and 1 H)", "note": "Its form relaxes to another structure in HSE06, and ionises.", "r²SCAN": -26.0, "LAK": -26.0}, {"member": "cell 3, site 90, Zn 64 (4 O and 1 H)", "note": "Its form relaxes to another structure in HSE06, and ionises.", "r²SCAN": -56.0, "LAK": -56.0, "HSE06": -58.0}, {"member": "cell 4, site 109, Zn 62 (4 O and 1 H)", "note": "Its form relaxes to another structure in HSE06, and ionises.", "r²SCAN": -31.0, "LAK": -32.0}, {"member": "cell 5, site 105, Zn 61 (4 O and 1 H)", "r²SCAN": -61.0, "LAK": -62.0, "HSE06": -65.0}, {"member": "cell 5, site 148, Zn 71 (5 O and 1 H)", "note": "Its form relaxes to another structure in HSE06, and ionises.", "r²SCAN": -65.0, "LAK": -63.0, "HSE06": -72.0}, {"member": "cell 6, site 132, Zn 46 (4 O and 1 H)", "r²SCAN": -40.0, "HSE06": -47.0}, {"member": "cell 7, site 151, Zn 47 (3 O and 1 H)", "note": "Its form relaxes to another structure in HSE06, and ionises.", "r²SCAN": -34.0, "LAK": -36.0}]}]}